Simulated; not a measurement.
{"material": "amorphous Zr₄₂Hf₂₅Ti₂₅Ta₈ oxide", "nominal_atomic_percent": {"Hf": 8.22, "O": 67.11, "Ta": 2.63, "Ti": 8.22, "Zr": 13.82}, "how_its_cells_were_made": "The learned potential PET-MAD-S 1.6 cooled 6 melts of about 99 atoms (starting temperature 3700 to 4400 K) at 82 to 290 K/ps, with its pressure corrected to DFT's, to 45% of their starting temperature, and then to 300 K in a few ps. VASP, in r²SCAN+rVV10 without spin, then relaxed each glass's atoms and volume at 0 K. Springs kept the hot anions from pairing. So fast a quench leaves more disorder than a real glass has, and the composition may really crystallise or unmix.", "cell": "Number 6 of 6. One cell's values scatter about the glass's.", "atoms_in_the_cell": {"Hf": 8, "O": 68, "Ta": 4, "Ti": 8, "Zr": 13}, "structure": {"method": "A learned potential's quench, last relaxed in r²SCAN+rVV10 by our DFT code.", "cubic_cell_side_angstrom": 10.76, "positions_angstrom": {"Hf": [[5.96, 6.42, 3.57], [9.28, 7.82, 8.52], [0.85, 8.97, 6.15], [6.09, 7.5, 7.78], [1.65, 9.67, 2.91], [3.54, 4.15, 4.39], [0.7, 4.63, 9.68], [0.17, 4.89, 2.39]], "O": [[1.93, 7.21, 6.02], [5.29, 4.17, 0.18], [9.53, 1.05, 8.01], [5.64, 9.3, 1.03], [2.15, 2.46, 4.53], [5.53, 5.93, 8.97], [4.89, 8.72, 9.09], [7.99, 7.19, 4.16], [6.54, 6.78, 1.61], [8.06, 1.54, 3.53], [4.08, 6.52, 0.45], [2.89, 1.47, 8.6], [5.16, 3.21, 8.4], [7.83, 4.98, 10.23], [1.63, 4.76, 5.24], [10.26, 7.39, 6.72], [9.63, 6.38, 1.64], [5.06, 0.79, 6.34], [2.35, 10.13, 7.02], [3.99, 6.23, 4.46], [5.66, 0.45, 3.72], [0.63, 0.83, 9.66], [2.94, 0.67, 2.92], [4.03, 6.82, 7.21], [1.56, 5.34, 7.89], [4.97, 9.04, 6.59], [10.39, 6.33, 9.57], [0.12, 0.08, 5.94], [10.44, 8.97, 4.37], [0.23, 0.48, 3.17], [1.69, 8.03, 10.53], [9.85, 3.64, 9.01], [6.23, 6.67, 5.86], [4.77, 4.66, 2.74], [0.57, 8.13, 2.14], [7.75, 10.06, 5.23], [7.14, 4.84, 4.02], [7.99, 6.53, 7.65], [10.52, 3.71, 0.68], [8.52, 8.9, 2.21], [5.78, 1.89, 1.58], [7.73, 9.11, 7.95], [4.18, 0.77, 0.14], [0.78, 2.72, 7.05], [8.04, 3.59, 1.66], [1.33, 5.65, 0.75], [4.03, 4.02, 6.41], [7.65, 2.16, 9.96], [2.5, 9.04, 4.62], [10.45, 6.07, 4.03], [7.87, 10.29, 10.56], [9.9, 4.67, 6.26], [7.41, 7.52, 10.01], [5.31, 2.94, 4.69], [9.62, 2.23, 5.45], [3.32, 9.17, 1.85], [2.41, 2.59, 0.8], [5.76, 0.6, 8.92], [9.93, 8.67, 10.49], [0.17, 9.33, 8.25], [1.35, 10.71, 0.94], [7.23, 3.98, 6.56], [10.7, 3.19, 3.39], [5.33, 8.49, 4.15], [2.79, 4.36, 9.78], [7.31, 1.66, 7.09], [2.69, 9.95, 9.62], [2.19, 4.3, 2.69]], "Ta": [[9.6, 7.64, 3.27], [5.7, 2.69, 6.59], [7.4, 8.76, 0.69], [5.92, 10.06, 5.13]], "Ti": [[2.41, 1.13, 10.36], [0.7, 5.87, 6.4], [6.32, 5.77, 10.71], [3.74, 7.69, 5.54], [0.17, 7.21, 0.47], [0.77, 9.71, 10.11], [8.71, 3.5, 0.02], [0.59, 3.17, 5.26]], "Zr": [[3.74, 8.44, 0.02], [4.65, 0.12, 2.03], [3.4, 4.71, 1.02], [1.46, 2.0, 2.54], [0.94, 0.85, 7.66], [9.03, 2.9, 7.26], [6.78, 2.91, 3.07], [8.06, 5.73, 5.74], [5.64, 2.2, 10.26], [9.39, 0.43, 4.48], [4.1, 10.39, 8.06], [3.84, 4.99, 8.15], [7.78, 0.27, 8.65]]}}, "density": {"method": "The volume that VASP's r²SCAN+rVV10 gave after the learned potential's quench.", "known_error": "It was 4% from the measured density (root mean square) in 45 oxide glasses and dense films.", "g_per_cm3": 6.41}, "thermal_conductivity": {"method": "Calculated by the harmonic theory of Allen and Feldman, in r²SCAN+rVV10 without spin, by our plane-wave PAW DFT code. That relaxed the cell's atoms again at its volume, to 0.003 eV/Å, and found its force constants by perturbation theory, at 500 eV and Γ. They were interpolated to 4×4×4 wavevectors, with the long-ranged forces of the Born charges. A mode's diffusivity sums its couplings to the others by the heat flux, and we gave that sum's delta function a Gaussian's standard deviation of 1.2 meV, which is four spacings of the lower half of the modes. The modes have Bose–Einstein statistics, and the structure is frozen at every temperature. Anharmonicity, the long free paths of sound waves, any electrons' heat and a film's interfaces are left out.", "known_error": "It usually reads low, and it failed its check on films. For about 55 bulk oxide glasses at room temperature, it gave a median 0.8 of the measured value, and 0.65 to 1.1 for eight in ten. About a quarter of those were measured as diffusivities, which we multiplied by our own heat capacities. For 19 oxide and nitride films the median was 0.8 too, but that range was 0.5 to 1.6, and it predicted the changes between one laboratory's films no better than assuming none. In–Zn and In–Ga–Zn oxides read 0.45 to 0.75, and no oxide of Hf or Zr could be checked. Other temperatures are nearly unchecked, and the cold values can be much lower still, as Si₃N₄'s was at 100 K.", "at_300_k_w_per_m_k": 0.918, "along_x_y_and_z_at_300_k_w_per_m_k": [0.901, 0.868, 0.983], "by_temperature_w_per_m_k": {"100 K": 0.427, "150 K": 0.612, "200 K": 0.748, "250 K": 0.847, "300 K": 0.918, "400 K": 1.01, "500 K": 1.06, "600 K": 1.09}}, "dielectric_response": {"method": "Perturbation theory in r²SCAN+rVV10 by our DFT code, on a shifted 2×2×2 mesh, with the ions' part from the harmonic modes at Γ. One soft mode can dominate that part in a cell.", "known_error": "These weren't themselves checked against measurements. In 356 oxide cells both constants were a median 2% above those of a method in VASP, whose static constant erred by about 25% against measured oxides. That one was 1.6 to 1.8 times too high for five of nine films with much La or Zr, and only 0.4 to 0.6 of the four highest measured constants, those of Nb₂O₅, SrTa₂O₆, LaLuO₃ and a bismuth borate.", "electronic_dielectric_constant": 4.76, "static_dielectric_constant": 22.3, "mean_born_charges_e": {"Hf": 5.17, "O": -2.57, "Ta": 5.84, "Ti": 4.92, "Zr": 5.41}}, "notes_on_the_results": {"remarks": ["1 of the 6 melts showed Bragg peaks at first, and ended amorphous only when cooled again, faster."]}, "run_times": ["r²SCAN+rVV10 relaxation, perturbation theory with a field and Allen–Feldman sums in our DFT code (101 atoms): 690 s on 16 vCPUs (AMD EPYC)."]}